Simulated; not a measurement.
{"series": "Defects on O's site in rutile GeO2, at a charge of +1, as scatterers of heat", "what_changes": "the guest", "about": "These values are gathered from the members' own records, and the series may have further members that aren't given here. A pair of members is compared in the methods that have both. The methods disagree on it if two put it in opposite orders, each by more than any stated margin, and it's otherwise too close to tell if one is within that margin. Signs are counted likewise. A percentage is null where the mean size is within the margin. Agreement between methods doesn't show that they're right.", "quantities": [{"quantity": "the thermal resistivity that 1e20 defects per cm³ add at 300 K, in m K/kW", "methods_and_checks": ["Each value is from VASP's force constants in that method, our T-matrix for one defect, and phono3py's Boltzmann equation, with our own sum over the three lowest branches. HSE06 and PBEsol take part of their force constants from r²SCAN, so the three aren't independent. Scattering by free carriers is left out, and for dopants that give them the measured added resistivity is typically four times r²SCAN's. For other impurities r²SCAN's is typically off by a factor of 1.6, either way. Both missed our pass mark of 1.5. Defects nearly always lower the conductivity, so the tally of signs says little here."], "members": [{"member": "F", "r²SCAN": 1.86, "HSE06": 1.84, "PBEsol": 1.87}, {"member": "Cl", "note": "It's rough in r²SCAN and HSE06, for a reason that its own record gives.", "r²SCAN": 4.63, "HSE06": 4.56}], "agreement": {"all methods": {"on_each_member's_sign": {"agree": 2, "disagree": 0}, "on_each_pair's_order": {"agree": 1, "disagree": 0}}, "HSE06 against r²SCAN": {"on_each_member's_sign": {"agree": 2, "disagree": 0}, "on_each_pair's_order": {"agree": 1, "disagree": 0}, "mean_difference": -0.045, "mean_absolute_difference_as_percent_of_the_mean_size": 1.4, "mean_absolute_difference_in_changes_between_members_as_percent_of_their_mean_size": 1.8}}}, {"quantity": "the fall in the conductivity, as a mean over directions, at 300 K with 1e20 defects per cm³, in per cent", "methods_and_checks": ["Each value is from VASP's force constants in that method, our T-matrix for one defect, and phono3py's Boltzmann equation, with our own sum over the three lowest branches. HSE06 and PBEsol take part of their force constants from r²SCAN, so the three aren't independent. Scattering by free carriers is left out, and for dopants that give them the measured added resistivity is typically four times r²SCAN's. For other impurities r²SCAN's is typically off by a factor of 1.6, either way. Both missed our pass mark of 1.5. Defects nearly always lower the conductivity, so the tally of signs says little here."], "members": [{"member": "F", "r²SCAN": 9.0, "HSE06": 8.7, "PBEsol": 7.7}, {"member": "Cl", "note": "It's rough in r²SCAN and HSE06, for a reason that its own record gives.", "r²SCAN": 19.8, "HSE06": 19.1}], "agreement": {"margin": 1.0, "all methods": {"on_each_member's_sign": {"agree": 2, "disagree": 0}, "on_each_pair's_order": {"agree": 1, "disagree": 0}}, "HSE06 against r²SCAN": {"on_each_member's_sign": {"agree": 2, "disagree": 0}, "on_each_pair's_order": {"agree": 1, "disagree": 0}, "mean_difference": -0.5, "mean_absolute_difference_as_percent_of_the_mean_size": 3.5, "mean_absolute_difference_in_changes_between_members_as_percent_of_their_mean_size": 3.7}}}, {"quantity": "the guest's mean stiffness against being moved alone, as a change in per cent from that of the atom that it replaces", "methods_and_checks": ["Each value is from VASP's force constants in that method, our T-matrix for one defect, and phono3py's Boltzmann equation, with our own sum over the three lowest branches. HSE06 and PBEsol take part of their force constants from r²SCAN, so the three aren't independent. Scattering by free carriers is left out, and for dopants that give them the measured added resistivity is typically four times r²SCAN's. For other impurities r²SCAN's is typically off by a factor of 1.6, either way. Both missed our pass mark of 1.5."], "members": [{"member": "F", "r²SCAN": -55.0, "HSE06": -54.0, "PBEsol": -53.0}, {"member": "Cl", "note": "It's rough in r²SCAN and HSE06, for a reason that its own record gives.", "r²SCAN": -3.0, "HSE06": -5.0}], "agreement": {"margin": 2.0, "all methods": {"on_each_member's_sign": {"agree": 2, "disagree": 0}, "on_each_pair's_order": {"agree": 1, "disagree": 0}}, "HSE06 against r²SCAN": {"on_each_member's_sign": {"agree": 2, "disagree": 0}, "on_each_pair's_order": {"agree": 1, "disagree": 0}, "mean_difference": -0.5, "mean_absolute_difference_as_percent_of_the_mean_size": 5.2, "mean_absolute_difference_in_changes_between_members_as_percent_of_their_mean_size": 5.8}}}]}